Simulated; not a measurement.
{"material": "amorphous Cu₇₅Zr₂₅", "nominal_atomic_percent": {"Cu": 75.0, "Zr": 25.0}, "how_its_cells_were_made": "The learned potential PET-MAD-S 1.6 cooled 6 melts of about 100 atoms (starting temperature 1700 to 1800 K) at 13 to 14 K/ps, with its pressure corrected to DFT's, to 45% of their starting temperature, and then to 300 K in a few ps. VASP, in r²SCAN at one k-point, without spin, then relaxed each glass's atoms and volume at 0 K. So fast a quench leaves more disorder than a real glass has, and the composition may really crystallise or unmix.", "cell": "Number 1 of 6. One cell's values scatter about the glass's.", "atoms_in_the_cell": {"Cu": 74, "Zr": 25}, "structure": {"method": "A learned potential's quench, relaxed in r²SCAN by VASP.", "cubic_cell_side_angstrom": 11.269, "positions_angstrom": {"Cu": [[11.22, 11.07, 9.4], [6.4, 1.57, 9.23], [9.37, 1.59, 5.48], [9.98, 1.58, 10.57], [9.38, 3.17, 1.22], [7.74, 5.91, 8.03], [4.08, 9.78, 7.95], [6.58, 10.21, 7.58], [9.66, 8.97, 2.64], [2.71, 9.29, 1.57], [8.49, 3.6, 6.68], [9.94, 7.28, 7.76], [6.77, 4.59, 2.98], [0.86, 9.76, 5.05], [2.6, 3.17, 2.53], [11.12, 5.97, 4.1], [4.29, 0.34, 9.74], [5.71, 7.64, 7.88], [4.68, 7.91, 0.81], [0.95, 8.07, 2.99], [10.11, 10.77, 4.64], [1.51, 4.42, 0.56], [2.1, 0.22, 10.86], [0.54, 6.17, 6.66], [6.3, 0.3, 2.38], [9.4, 5.71, 5.99], [5.12, 9.51, 2.91], [6.68, 10.77, 10.36], [9.81, 2.01, 8.04], [3.16, 2.44, 0.06], [2.64, 11.15, 5.86], [4.25, 3.66, 6.27], [3.51, 2.1, 4.55], [9.21, 7.96, 0.33], [7.78, 1.33, 0.22], [7.53, 2.29, 2.56], [2.89, 9.67, 3.96], [2.18, 2.2, 6.69], [7.68, 8.15, 6.47], [9.16, 10.46, 11.08], [7.56, 1.2, 7.06], [1.9, 5.58, 2.66], [2.99, 7.4, 7.76], [7.08, 8.2, 4.03], [3.89, 6.15, 5.85], [2.16, 7.03, 0.71], [5.04, 2.62, 2.51], [2.29, 0.25, 8.32], [10.68, 4.15, 10.69], [8.68, 6.49, 3.32], [1.91, 7.54, 5.24], [2.94, 4.48, 9.97], [0.2, 3.82, 2.7], [3.73, 2.6, 8.69], [2.15, 4.57, 7.64], [10.74, 8.57, 9.68], [6.31, 6.74, 2.25], [8.55, 0.2, 9.01], [6.31, 3.35, 7.61], [11.12, 3.32, 6.36], [10.32, 4.68, 8.2], [4.42, 4.58, 3.91], [5.46, 8.79, 9.92], [5.4, 1.48, 0.36], [4.73, 10.33, 0.51], [0.81, 10.67, 2.85], [3.87, 6.7, 10.16], [9.36, 10.23, 7.04], [0.19, 0.53, 6.88], [8.37, 5.45, 1.12], [6.79, 3.63, 0.75], [5.35, 3.55, 10.18], [4.86, 0.09, 4.44], [9.37, 6.16, 10.02]], "Zr": [[4.25, 4.9, 1.11], [6.64, 5.78, 5.46], [6.56, 6.32, 10.68], [3.8, 7.23, 3.18], [0.23, 9.6, 0.61], [10.02, 8.14, 5.15], [1.91, 4.44, 4.98], [3.33, 0.53, 2.2], [9.25, 3.86, 3.99], [0.94, 6.32, 9.46], [9.36, 0.46, 2.31], [4.83, 8.79, 5.66], [0.73, 1.52, 4.39], [2.74, 9.02, 10.07], [10.88, 6.22, 1.35], [7.17, 9.17, 1.3], [4.77, 5.26, 8.23], [4.77, 0.96, 6.96], [8.22, 3.64, 9.7], [7.48, 10.69, 4.89], [6.39, 2.6, 4.9], [1.01, 2.6, 9.16], [8.13, 8.62, 9.13], [0.94, 9.16, 7.53], [0.62, 1.87, 1.06]]}}, "density": {"method": "The volume that VASP's r²SCAN gave after the learned potential's quench.", "known_error": "Against 31 measured amorphous metals it was 3% high on average, and its root-mean-square error in a change was 9%.", "g_per_cm3": 8.1}, "resistivity": {"method": "Calculated by the Kubo–Greenwood formula, in r²SCAN without spin, by our plane-wave PAW DFT code, at 500 eV on a shifted 3×3×3 mesh. The formula's delta function is broadened to a half-width of 0.1 eV at 1/e of its height. The conductivity is averaged over the axes. The structure is VASP's relaxed one, with no thermal motion, so the temperature enters only by the Fermi function. Spin–orbit coupling, localisation beyond the cell, and a real sample's impurities, voids and surfaces are left out.", "known_error": "It narrowly missed our bar on 93 measured amorphous metals with under 40% of Mn, Fe and Co. It was about 10% low on average, and the root-mean-square error of the logarithm was 26% (32% among films), against 53% for one constant. By a split made afterwards, the 71 that are based on transition metals give 21% against 28%, with 83% of clearly different pairs in the right order, where our bar is 85%. All ten that measure over 300 µΩ cm came out at 0.4 to 0.7 of that. Only one of the 93 held nitrogen, and none was a boride or phosphide of an early transition metal.", "at_300_k_microohm_cm": 166.0, "at_other_broadenings_microohm_cm": {"0.05 eV": 169.0, "0.2 eV": 159.0, "0.4 eV": 153.0}, "notes_on_the_results": {"cautions": ["Among the checked alloys that were calculated at 100 to 200 µΩ cm, one constant did as well as this method (22%), so a small difference from another such alloy may not be real."]}}, "density_of_states": {"method": "Our sums over the same levels, in r²SCAN without spin, by our plane-wave PAW DFT code, each broadened by exp(−x²/s²) with s = 0.15 eV, and counting both spins.", "known_error": "It wasn't checked against measurements. A measured Sommerfeld coefficient is larger than the bare one, by the electrons' coupling to vibrations and spins.", "at_the_fermi_level_per_ev_and_atom": 0.55}, "run_times": ["r²SCAN ground state and Kubo–Greenwood sums in our DFT code (99 atoms): 286 s on 16 vCPUs (AMD EPYC)."]}